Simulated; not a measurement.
{"what": "The least recoil energy that knocks Al off a surface, as in sputtering and in the ion step of plasma atomic layer etching", "surface": "fluorinated α-Al₂O₃(0001), with 5.1 terminal F and 5.1 bridging F per nm²", "kick": "It's given to the Al atom, along the outward normal.", "series": "Other records change the material, its ending, the modifier, its coverage, the kicked atoms or the angle.", "method": "Born–Oppenheimer molecular dynamics in plane-wave PAW DFT, with r²SCAN in VASP, a cutoff of 400 eV and no dipole correction. It has Γ alone, Gaussian smearing of 0.08 eV, whose free energy it follows, and the PAW files Al, F and O.", "search": "The kicked atoms are given one common velocity, and the rest start still, at 0 K. Velocity Verlet moves them on VASP's forces, with no thermostat and a time step that keeps each move under about 0.1 Å. As bonds stretch, the electrons are solved again from spin-polarised starts, and a lower state is taken. A trial near the threshold then goes back to about where that state became the lower. The energy that it still gains is added to the outward motion of the kicked atoms and their ligands. A trial ends once the leading atom has turned back, or has come clear, with whatever it carries, by 2.5 Å more than the covalent radii's sum and at least 4 Å, or by 0.8 Å less once it's over the whole slab and pulled by under 0.2 eV/Å. One that does neither in 1.6 ps or 700 steps, or that nears the slab's next image, counts as not leaving. One that is clear counts as leaving if it has energy to spare. That is its kinetic energy along the normal, less the binding that remains and the numerical drift of the total energy, of which a hot molecule, or one with atoms that weren't kicked, is charged only its rise's share. The binding comes from the slab and the fragment calculated apart, each neutral and as it stands. Kicks are tried until one that takes it off and one that doesn't lie within 6%. That assumes that a stronger kick never does less, which can fail where the atom runs into others or can take them with it. Where that seemed likely, a weaker kick was tried too.", "limits": "This is one site and one direction, and counts only the first flight. What leaves is taken to be neutral, and the electrons stay in their lowest state that was found. Their total spin is free to change, which a real flight may be too quick for, and would then cost more. There are no vibrations, which would spread the threshold, and no spin–orbit coupling, which would lower it for a heavy open-shell atom. It isn't the ion energy at which sputtering begins, since an ion passes on only part of its energy, and that has to be turned outwards.", "check_against_measurements": "Three thresholds in r²SCAN were checked against electron-beam damage. A threshold's largest part is the energy to free an atom, which was checked by 24 elements' cohesive energies, without zero-point or spin–orbit terms. In r²SCAN those are a mean of 0.36 eV (6%) off, and the differences between elements 0.51 eV (25%), of which 94% have the right sign. The three thresholds meet the marks that were set beforehand, and those differences miss theirs, of 20%. Neither check has a surface of this sort, so it's unchecked.", "slab": "Al₅₆F₂₈O₇₀, over 137 Å². The slab was cut from the bulk crystal, with 4 Al–O₃–Al layers, of which the lowest is held. Some of the top layer's O were each exchanged for two F, at places that were sought with the learned potential PET-MAD and ranked in r²SCAN+rVV10. Its back has the same ending, which is held too. Its lattice is r²SCAN+rVV10's, from our DFT code. Its free atoms were relaxed in r²SCAN in VASP, to a largest force of 0.04 eV/Å.", "threshold_in_r²SCAN": {"eV": 24.6, "between_eV": [23.64, 24.94], "found": "where the spare energy vanishes, by interpolation", "the_Al_leaves_just_above_it_as": "Al", "ratio_to_the_frozen_removal_energy": 1.47}, "doubts": ["Some of these results are doubtful; see the notes after them."], "the_kicked_atoms": {"about": "In r²SCAN, before the kick. Bonds are judged by distance, up to 1.25 times the covalent radii's sum, but none is counted between a compound's cations, and only one for an H on a non-metal. Bader's charges scatter by about 0.1 e between like atoms.", "kicked_mass_Da": 27.0, "depth_of_the_Al_under_the_highest_atom_Å": 3.24, "bonds_to_the_rest_Å": {"Al–O": [1.78, 1.8, 1.89, 1.93, 1.97], "Al–F": [1.9]}, "in_the_way": "Going straight, a kicked Al would pass 1.55 Å from O 126. They're 1.78 Å apart at rest, and their covalent radii sum to 1.87. So it probably has to squeeze past, and the threshold may not be a measure of its bonds alone.", "Bader_charges_e": {"the_kicked_Al": 2.51, "mean_of_the_atoms_that_hold_it": {"F": -0.92, "O": -1.66}}, "the_slab's_gap_on_these_k_points_eV": 6.56}, "frozen_removal_energy": {"about": "The energy to take the kicked atoms far away with every atom frozen, theirs and the slab's, as single points on the r²SCAN structure. The slab and the free atoms are each neutral, and each the lowest that a few starting spins led to. The other methods start from r²SCAN's electronic states, and only rVV10 has long-range dispersion. Nothing relaxes, so it's more than a desorption energy.", "eV": {"r²SCAN": 16.67, "r²SCAN+rVV10": 16.86, "PBEsol": 16.31, "RPBE": 14.62, "HSE06": 16.86}, "the_methods": "agree that it costs energy", "spread_eV": 2.24, "spread_%_of_r²SCAN's": 13.4, "moments_in_r²SCAN_μB": {"free Al": 1, "the slab that is left": 3.0}}, "trials_in_r²SCAN": [{"kick_eV": 23.64, "outcome": "Al comes clear, but would fall back", "after_fs": 111, "steps_calculated": 88, "highest_rise_Å": 7.51, "kinetic_energy_along_the_normal_eV": 2.77, "binding_that_remains_eV": 4.26, "spare_eV": -1.76, "gained_by_changes_of_spin_state_eV": 0.08, "drift_of_the_total_energy_%_of_the_kick": 1.1}, {"kick_eV": 24.94, "outcome": "Al leaves", "after_fs": 92, "steps_calculated": 86, "highest_rise_Å": 7.35, "kinetic_energy_along_the_normal_eV": 4.96, "binding_that_remains_eV": 3.87, "spare_eV": 0.75, "gained_by_changes_of_spin_state_eV": 0.05, "drift_of_the_total_energy_%_of_the_kick": 1.3}, {"kick_eV": 25.42, "outcome": "Al leaves", "after_fs": 89, "steps_calculated": 86, "highest_rise_Å": 7.36, "kinetic_energy_along_the_normal_eV": 5.5, "binding_that_remains_eV": 3.84, "spare_eV": 1.54, "gained_by_changes_of_spin_state_eV": 0.06, "drift_of_the_total_energy_%_of_the_kick": 0.5}], "the_slowest_flight_that_left": {"about": "In r²SCAN, after the kick of 24.94 eV. The rise, the kinetic energy and the pull are along the normal, for the centre of mass of the kicked atoms with any ligands that hung on them, less any that have broken away. Their moment is that within the PAW spheres, which hold only part of it.", "columns": ["fs", "rise_Å", "kinetic_energy_eV", "the_cell's_potential_energy_eV", "pull_back_eV_per_Å", "moment_μB"], "rows": [[4.1, 0.54, 22.55, 2.35, 6.79, 0.0], [8.49, 1.07, 19.63, 4.6, 3.68, 0.0], [12.35, 1.52, 18.12, 5.35, 3.7, 0.0], [17.22, 2.06, 15.64, 6.75, 5.45, 0.0], [21.62, 2.5, 13.07, 8.5, 6.0, 0.0], [27.46, 3.04, 10.56, 10.68, 3.62, 0.31], [33.89, 3.57, 8.64, 12.7, 3.89, 0.29], [39.78, 4.01, 7.28, 14.67, 1.68, 0.09], [47.28, 4.54, 6.71, 15.81, 0.94, 0.0], [55.07, 5.07, 6.18, 15.29, 0.96, 0.0], [61.79, 5.51, 5.79, 14.73, 0.82, 0.0], [70.11, 6.04, 5.42, 15.02, 0.58, 0.0], [78.66, 6.56, 5.19, 15.83, 0.35, 0.0], [87.36, 7.09, 5.02, 16.67, 0.29, 0.0]], "hardest_pull_eV_per_Å": 6.79, "at_a_rise_of_Å": 0.54, "as_Al_comes_clear": {"angle_from_the_normal_deg": 13, "kinetic_energy_of_its_sideways_motion_eV": 0.28, "kinetic_energy_of_the_slab_eV": 2.99, "largest_move_of_an_atom_of_the_slab_Å": 0.68}}, "least_energy_of_a_particle_that_could_give_the_kick": {"about": "By the kinematics of one elastic head-on collision, from the r²SCAN threshold. They hold only for one direct hit from behind the atom, as by an electron that has crossed a thin foil, and aren't thresholds for a plasma's ions.", "an_ion_eV": {"He": 54.6, "Ne": 25.1, "Ar": 25.5, "Kr": 33.3, "Xe": 43.4}, "an_electron_keV": 244.0}, "tests_of_the_method": {"The frozen removal energy in r²SCAN on a shifted 2×2 mesh": {"eV": 16.68, "difference_eV": 0.01, "difference_%": 0.1}}, "structure": {"about": "In Å, with atoms counted from 0.", "cell": [[12.576, 0.0, 0.0], [-6.288, 10.891, 0.0], [0.0, 0.0, 25.1]], "symbols": ["F", "F", "F", "F", "F", "F", "F", "Al", "Al", "Al", "Al", "Al", "Al", "Al", "F", "F", "F", "F", "F", "F", "F", "O", "O", "O", "O", "O", "O", "O", "O", "O", "O", "O", "O", "O", "O", "Al", "Al", "Al", "Al", "Al", "Al", "Al", "Al", "Al", "Al", "Al", "Al", "Al", "Al", "O", "O", "O", "O", "O", "O", "O", "O", "O", "O", "O", "O", "O", "O", "O", "O", "O", "O", "O", "O", "O", "Al", "Al", "Al", "Al", "Al", "Al", "Al", "Al", "Al", "Al", "Al", "Al", "Al", "Al", "O", "O", "O", "O", "O", "O", "O", "O", "O", "O", "O", "O", "O", "O", "O", "O", "O", "O", "O", "O", "O", "Al", "Al", "Al", "Al", "Al", "Al", "Al", "Al", "Al", "Al", "Al", "Al", "Al", "Al", "O", "O", "O", "O", "O", "O", "O", "O", "O", "O", "O", "O", "O", "O", "F", "F", "F", "F", "F", "F", "F", "Al", "Al", "Al", "Al", "Al", "Al", "Al", "F", "F", "F", "F", "F", "F", "F"], "positions": [[6.331, 10.783, 2.0], [-0.848, 4.56, 2.0], [2.74, 7.672, 2.0], [-1.755, 9.225, 2.0], [3.639, 3.002, 2.001], [7.23, 6.113, 2.001], [8.126, 1.446, 2.001], [-1.766, 9.503, 3.603], [0.031, 0.167, 3.603], [3.624, 3.28, 3.603], [-0.867, 4.836, 3.604], [7.217, 6.391, 3.604], [2.726, 7.947, 3.604], [8.114, 1.724, 3.604], [6.639, 9.364, 4.318], [3.046, 6.253, 4.318], [-1.444, 7.808, 4.318], [-0.547, 3.14, 4.318], [7.538, 4.697, 4.318], [3.944, 1.584, 4.319], [8.436, 0.03, 4.319], [9.409, 2.628, 4.357], [1.325, 1.072, 4.357], [-0.472, 10.407, 4.357], [0.427, 5.74, 4.357], [-4.065, 7.296, 4.357], [4.918, 4.184, 4.357], [4.02, 8.852, 4.357], [-3.267, 9.957, 4.384], [-2.368, 5.29, 4.385], [11.106, 0.622, 4.385], [1.225, 8.402, 4.385], [2.123, 3.734, 4.385], [5.716, 6.846, 4.385], [6.614, 2.178, 4.385], [9.102, 4.145, 5.221], [1.017, 2.589, 5.221], [5.508, 1.033, 5.221], [0.118, 7.257, 5.221], [3.712, 10.369, 5.221], [-4.372, 8.813, 5.221], [4.61, 5.701, 5.221], [2.662, 0.47, 5.54], [10.747, 2.026, 5.539], [-2.727, 6.694, 5.54], [5.357, 8.249, 5.54], [1.764, 5.138, 5.539], [0.866, 9.805, 5.541], [6.255, 3.582, 5.54], [9.609, 0.9, 6.466], [-4.763, 10.234, 6.466], [4.22, 7.123, 6.466], [5.118, 2.456, 6.466], [8.711, 5.567, 6.466], [0.627, 4.011, 6.466], [-0.272, 8.679, 6.466], [6.984, 7.889, 6.467], [7.882, 3.222, 6.467], [4.289, 0.11, 6.467], [-0.202, 1.666, 6.466], [-1.101, 6.333, 6.467], [2.493, 9.445, 6.467], [3.391, 4.778, 6.467], [5.916, 5.194, 6.486], [10.407, 3.638, 6.486], [2.323, 2.082, 6.487], [5.017, 9.861, 6.487], [1.424, 6.75, 6.487], [6.814, 0.526, 6.487], [-3.067, 8.305, 6.486], [3.607, 3.122, 7.298], [0.015, 0.01, 7.298], [2.71, 7.789, 7.299], [7.201, 6.233, 7.298], [-1.782, 9.345, 7.298], [-0.884, 4.677, 7.298], [8.099, 1.566, 7.298], [8.969, 4.142, 7.817], [-4.505, 8.81, 7.818], [0.884, 2.587, 7.818], [4.477, 5.698, 7.818], [5.376, 1.031, 7.818], [-0.014, 7.254, 7.818], [3.579, 10.366, 7.818], [5.763, 6.738, 8.629], [-2.322, 5.182, 8.629], [11.152, 0.515, 8.629], [6.661, 2.071, 8.629], [1.271, 8.294, 8.629], [2.17, 3.627, 8.629], [-3.22, 9.85, 8.629], [6.559, 9.475, 8.652], [3.864, 1.696, 8.652], [7.458, 4.807, 8.651], [-0.627, 3.251, 8.652], [-1.525, 7.919, 8.652], [2.966, 6.363, 8.652], [8.356, 0.14, 8.652], [4.695, 4.041, 8.65], [1.102, 0.93, 8.65], [9.186, 2.486, 8.65], [-0.695, 10.265, 8.65], [3.797, 8.709, 8.65], [0.204, 5.597, 8.65], [8.288, 7.153, 8.649], [10.812, 2.126, 9.583], [-2.662, 6.794, 9.582], [2.728, 0.57, 9.583], [5.422, 8.349, 9.583], [0.931, 9.905, 9.583], [6.321, 3.682, 9.583], [1.829, 5.238, 9.583], [12.459, 0.006, 9.889], [2.577, 7.785, 9.89], [7.069, 6.229, 9.89], [-1.914, 9.341, 9.89], [-1.016, 4.673, 9.89], [3.476, 3.118, 9.889], [7.967, 1.562, 9.89], [5.059, 9.758, 10.734], [10.449, 3.535, 10.734], [2.365, 1.979, 10.734], [-3.025, 8.202, 10.734], [5.958, 5.091, 10.734], [6.856, 0.423, 10.734], [1.466, 6.647, 10.734], [-0.42, 1.524, 10.76], [6.766, 7.747, 10.76], [2.274, 9.303, 10.76], [-2.217, 10.859, 10.76], [-1.319, 6.192, 10.76], [3.173, 4.636, 10.759], [7.664, 3.08, 10.76], [8.635, 5.678, 10.8], [0.551, 4.122, 10.801], [9.534, 1.01, 10.8], [5.042, 2.566, 10.801], [-0.348, 8.789, 10.8], [-4.839, 10.345, 10.801], [4.144, 7.234, 10.8], [8.952, 3.986, 11.523], [-4.522, 8.653, 11.524], [3.562, 10.209, 11.523], [5.359, 0.874, 11.523], [0.867, 2.43, 11.524], [-0.031, 7.097, 11.523], [4.46, 5.542, 11.523], [8.935, 4.261, 13.13], [3.546, 10.483, 13.13], [0.851, 2.705, 13.13], [-0.047, 7.372, 13.13], [-4.54, 8.926, 13.131], [5.342, 1.148, 13.13], [4.444, 5.817, 13.13]], "held_atoms": [0, 1, 2, 3, 4, 5, 6, 7, 8, 9, 10, 11, 12, 13, 14, 15, 16, 17, 18, 19, 20, 21, 22, 23, 24, 25, 26, 27, 28, 29, 30, 31, 32, 33, 34, 35, 36, 37, 38, 39, 40, 41], "kicked_atoms": [112], "direction_of_the_kick": [0, 0, 1], "moves_of_over_0.2_Å_by_the_end_of_the_trial_at_24.94_eV": {"Al 71": [0.06, -0.01, 0.27], "O 86": [-0.04, -0.04, 0.19], "O 102": [0.11, 0.08, 0.18], "Al 108": [0.13, 0.21, 0.1], "Al 112": [-0.64, -0.65, 7.35], "Al 113": [0.1, 0.15, 0.13], "O 119": [0.03, -0.27, 0.35], "O 122": [-0.13, 0.1, 0.12], "O 126": [-0.07, -0.29, 0.62], "O 128": [0.13, 0.08, 0.27], "F 134": [-0.01, -0.24, 0.25], "F 135": [-0.04, -0.05, 0.21], "F 138": [0.14, 0.16, 0.08], "F 139": [0.02, 0.0, 0.2], "Al 141": [-0.17, 0.25, 0.16], "Al 142": [0.05, 0.15, 0.44], "Al 144": [0.22, -0.09, 0.49], "F 148": [-0.21, 0.36, 0.48], "F 149": [0.49, 0.17, 0.38], "F 151": [-0.51, -0.22, 0.23]}}, "notes_on_the_results": {"doubts": ["At 24.94 eV, Al came clear with no moment, though it has an odd number of electrons when neutral. So it's probably an ion there, and the binding that remains, 3.87 eV (16% of the kick), includes the cost of making it neutral. As an ion, it may leave after a weaker kick."]}, "run_times": ["r²SCAN relaxation in VASP (154 atoms): 549 s on 32 vCPUs (AMD EPYC).", "single point in VASP (r²SCAN), 7 runs (153 to 154 atoms): 109 to 3,624 s each on 32 vCPUs (AMD EPYC, Intel Xeon).", "single points of a free atom or molecule in VASP, in several spin states (r²SCAN) (1 atoms): 30 s on 16 vCPUs (AMD EPYC).", "a leg of a r²SCAN trajectory in VASP, 9 runs (154 atoms): 2,684 to 4,843 s each on 32 vCPUs (AMD EPYC, Intel Xeon).", "single points in VASP (r²SCAN, r²SCAN+rVV10, PBEsol, RPBE), 2 runs (153 to 154 atoms): 212 to 628 s each on 32 vCPUs (AMD EPYC, Intel Xeon).", "single points of a free atom or molecule in VASP, in several spin states (r²SCAN, r²SCAN+rVV10, PBEsol, RPBE) (1 atoms): 40 s on 16 vCPUs (AMD EPYC).", "r²SCAN single point in VASP, with Bader's charges by critic2 (154 atoms): 154 s on 32 vCPUs (AMD EPYC).", "single points in VASP (r²SCAN, HSE06), 2 runs (153 to 154 atoms): 1,091 to 3,431 s each on 32 vCPUs (AMD EPYC, Intel Xeon).", "single points of a free atom or molecule in VASP, in several spin states (r²SCAN, HSE06) (1 atoms): 40 s on 16 vCPUs (AMD EPYC)."]}